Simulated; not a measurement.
{"material": "amorphous SiO₂/largely crystalline HfO₂ with an oxide layer of 75% Cs and 25% Pb", "family": "dipole layers between amorphous silica and largely crystalline hafnia", "design": {"dopant": "Cs", "codopant": "Pb", "share": 25}, "added_cations_1e14_per_cm2": {"Cs": 5.44, "Pb": 1.81}, "method": "Learned potentials made this structure. NEP89 quenched the two films, and PET-MAD relaxed them, and then, with every mass set to 25 u, melted the middle of the stack at 5000 K, held it at 3200 K for 4.5 ps, cooled it to 1400 K in 9 ps and then to 100 K, and relaxed it. r²SCAN at 500 eV (PAW, Γ point, dipole correction) then relaxed it for up to 12 steps, towards 0.12 eV/Å. Atoms tagged 0 stayed where the potentials put them, and those tagged 2 moved as one body. The undoped stacks' and crystalline oxides' values were calculated beforehand in the DFT code, with the same PAW files. A threshold shift is the vacuum step of a blank, which is the same stack with a layer of HfO₂, less this stack's.", "check_against_measurements": "This method missed its check: for six elements, differences between mean shifts were 0.32 V off, where 0.25 was allowed and predicting no change gives 0.44. That supports a large change's direction, and not its size. The other quantities are unchecked. No measured shift was compared for Cs. No measured shift was compared for Pb.", "limits": "There is no silicon channel, gate metal or fixed charge, and the layer was put at the interface by hand. The potentials have no explicit long-range electrostatics. PET-MAD's energies favour large dipoles more than r²SCAN's do, so it probably exaggerates differences between layers. The slab's free faces can set its gap. The melt's height is fixed by an assumed volume for each oxide, which the added thickness mostly repeats.", "note": "This is one small glass. Its step scatters from glass to glass by 0.6 to 1.2 V, depending on the layer, so only the mean of many is a prediction. A state's shares are as the DFT code divides it among the atoms, and another division would give other shares.", "zero_of_the_shifts": "The blank only adds HfO₂ to HfO₂, which should shift nothing, yet its vacuum step lies 0.26 ± 0.05 V from that of the stack with no layer, for an unknown cause. So the zero of these shifts is unsure by about that much, and those from the blank were mostly more negative than the measured ones.", "threshold_shift_of_all_cells_V": {"mean": -2.036, "standard_error": 0.105, "cells": 127, "mean_from_the_stack_with_no_layer": -1.767}, "r2SCAN": {"vacuum_step_hafnia_less_silica_eV": 0.591, "slab_gap_eV": 2.592, "highest_filled_state_shares": {"O": 0.78, "Si": 0.0, "Hf": 0.04, "Cs": 0.02, "Pb": 0.16}, "lowest_empty_state_shares": {"O": 0.63, "Si": 0.26, "Hf": 0.0, "Cs": 0.1, "Pb": 0.01}, "threshold_shift_V": -2.416, "largest_force_left_eV_per_angstrom": 0.474, "dopants": {"Cs": {"effective_coordination_number": 4.76, "oxygen_bond_angstrom": 3.015, "share_of_its_oxygens_on_Si": 0.57, "share_of_its_oxygens_on_Hf": 0.43}, "Pb": {"effective_coordination_number": 3.49, "oxygen_bond_angstrom": 2.296, "share_of_its_oxygens_on_Si": 0.0, "share_of_its_oxygens_on_Hf": 1.0}}, "Si_O_Si_bridges": 49, "oxygens_on_one_Si": 0, "O_O_bonds": 0}, "structure_from_the_learned_potentials": {"cell_angstrom": [10.5, 10.5, 30.0], "elements": "O Si O O O O O O Si Si O O O Si O O O Si O O Si O O O Si Si O Si Si Si Si O O O O O O Si Si O Si O Si O O O O O Si Si O O O Si O O O Si O O Si O Si O O Si Si O O O O O Hf O O O Hf O O O O O O O O O Hf O Hf O O O O O O O Hf O O O O O Hf O Hf O O O Hf O Hf Hf Hf O O O Hf O Hf Hf O O O Hf Hf O Hf O Hf O O Hf O O O Hf O Hf Hf Hf O Hf O O Cs O Cs Cs O Cs Cs Pb Pb O O Cs O", "tags": "1100001100011111010100011011000110001000100101011100010010010101011010002121112222112222121221221112211112122222121211112112212221221111121221111111111111111", "positions_angstrom": [[10.052, 3.8, 12.069], [0.762, 1.189, 9.185], [7.84, 9.416, 5.568], [8.157, 5.403, 7.358], [1.144, 0.239, 5.815], [3.814, 4.537, 5.556], [6.702, 8.786, 10.114], [6.725, 0.959, 9.656], [5.002, 1.686, 6.091], [2.759, 5.348, 6.518], [5.724, 2.92, 5.345], [4.576, 1.61, 12.01], [4.533, 10.187, 10.049], [4.38, 0.017, 11.668], [7.705, 4.991, 11.587], [6.062, 6.995, 12.024], [7.448, 3.324, 8.866], [9.583, 5.193, 11.22], [1.737, 1.59, 7.937], [1.429, 0.137, 10.256], [8.158, 5.497, 5.73], [0.932, 2.723, 5.617], [3.029, 6.828, 5.937], [9.202, 5.132, 9.638], [9.637, 8.266, 11.634], [9.995, 9.21, 8.621], [9.767, 8.497, 10.036], [1.015, 3.601, 11.151], [6.322, 9.556, 6.134], [4.019, 7.942, 6.552], [8.679, 4.283, 8.408], [5.452, 5.732, 9.866], [9.69, 6.686, 11.937], [1.177, 5.092, 6.417], [6.14, 9.698, 7.752], [0.122, 8.522, 5.572], [2.939, 9.988, 12.214], [4.744, 5.787, 8.414], [5.435, 4.437, 5.799], [9.903, 0.354, 8.67], [6.19, 5.466, 11.348], [5.652, 0.36, 5.474], [0.051, 3.935, 6.195], [5.118, 4.365, 12.044], [9.838, 3.474, 7.59], [4.959, 2.997, 9.878], [8.956, 8.503, 7.608], [0.872, 5.164, 10.757], [1.351, 10.478, 11.909], [6.163, 2.354, 8.983], [4.578, 7.365, 7.989], [5.369, 8.294, 5.721], [9.338, 4.465, 5.241], [6.63, 8.497, 11.713], [8.583, 6.984, 5.33], [2.973, 9.179, 6.462], [0.499, 2.54, 10.023], [1.333, 9.26, 6.419], [5.412, 1.902, 7.636], [2.66, 3.354, 11.41], [9.041, 8.372, 5.986], [5.598, 9.615, 12.354], [1.845, 1.586, 6.318], [8.173, 8.778, 12.214], [5.596, 4.886, 7.362], [4.273, 3.097, 11.353], [6.014, 10.021, 9.318], [3.397, 1.702, 5.908], [0.846, 1.23, 12.682], [3.217, 5.222, 8.101], [0.969, 8.95, 7.976], [6.674, 5.241, 5.101], [6.484, 7.766, 24.473], [7.42, 1.988, 17.419], [10.441, 6.028, 24.846], [4.15, 6.043, 21.378], [1.925, 6.005, 18.958], [3.921, 2.628, 21.201], [2.382, 9.524, 24.894], [5.187, 9.515, 24.843], [2.701, 4.268, 23.07], [10.482, 4.279, 22.883], [5.124, 0.206, 18.924], [9.942, 9.472, 21.012], [2.383, 6.018, 24.888], [7.957, 0.769, 23.082], [6.483, 0.767, 24.47], [7.629, 9.52, 24.899], [5.09, 4.276, 20.726], [10.488, 0.77, 22.886], [3.039, 9.575, 17.218], [10.433, 2.531, 24.837], [2.707, 0.769, 23.078], [6.75, 8.885, 20.715], [5.238, 7.76, 22.885], [7.96, 7.773, 23.089], [6.015, 0.217, 20.723], [8.897, 4.31, 19.224], [0.4, 9.111, 12.242], [5.23, 4.265, 22.877], [2.377, 2.523, 24.888], [4.178, 9.444, 21.149], [0.02, 0.939, 20.675], [9.227, 6.158, 21.197], [4.876, 5.943, 17.773], [10.49, 7.785, 22.894], [5.055, 1.16, 15.951], [7.954, 4.275, 23.076], [3.821, 6.018, 23.36], [7.624, 2.52, 24.888], [9.072, 6.023, 23.373], [1.233, 4.272, 24.466], [5.351, 2.19, 17.585], [5.236, 0.762, 22.882], [0.048, 6.873, 18.857], [5.186, 6.011, 24.838], [5.223, 7.633, 20.709], [3.627, 4.578, 19.373], [0.28, 7.629, 20.807], [10.404, 4.293, 20.717], [5.182, 2.518, 24.835], [1.905, 0.568, 19.866], [9.977, 1.508, 18.874], [1.239, 7.773, 24.476], [1.234, 0.772, 24.471], [6.059, 5.859, 19.696], [3.823, 9.519, 23.365], [7.629, 6.016, 24.897], [9.067, 2.524, 23.363], [1.119, 4.149, 18.982], [10.439, 9.531, 24.857], [3.818, 2.519, 23.359], [5.776, 6.785, 16.318], [4.491, 7.846, 18.881], [2.009, 8.088, 19.835], [3.156, 9.629, 19.183], [9.154, 2.601, 21.26], [6.479, 4.268, 24.465], [2.543, 2.745, 19.67], [9.076, 9.524, 23.377], [2.708, 7.771, 23.081], [8.164, 2.411, 19.185], [1.112, 2.662, 21.107], [2.944, 6.144, 17.254], [8.878, 9.702, 17.616], [7.795, 0.686, 20.16], [2.422, 7.475, 10.268], [7.473, 4.602, 15.363], [5.363, 4.11, 17.107], [3.421, 6.845, 14.553], [8.319, 1.531, 12.734], [5.161, 9.532, 16.666], [8.266, 6.356, 18.986], [6.166, 2.854, 19.739], [3.38, 2.082, 18.059], [2.023, 1.424, 15.74], [1.314, 5.818, 20.986]]}, "structure_after_r2SCAN": {"cell_angstrom": [10.5, 10.5, 30.0], "elements": "O Si O O O O O O Si Si O O O Si O O O Si O O Si O O O Si Si O Si Si Si Si O O O O O O Si Si O Si O Si O O O O O Si Si O O O Si O O O Si O O Si O Si O O Si Si O O O O O Hf O O O Hf O O O O O O O O O Hf O Hf O O O O O O O Hf O O O O O Hf O Hf O O O Hf O Hf Hf Hf O O O Hf O Hf Hf O O O Hf Hf O Hf O Hf O O Hf O O O Hf O Hf Hf Hf O Hf O O Cs O Cs Cs O Cs Cs Pb Pb O O Cs O", "tags": "1100001100011111010100011011000110001000100101011100010010010101011010002121112222112222121221221112211112122222121211112112212221221111121221111111111111111", "positions_angstrom": [[9.843, 3.664, 12.143], [0.728, 1.214, 9.157], [7.84, 9.416, 5.568], [8.157, 5.403, 7.358], [1.144, 0.239, 5.815], [3.814, 4.537, 5.556], [6.7, 8.801, 10.126], [6.733, 0.952, 9.632], [5.002, 1.686, 6.091], [2.759, 5.348, 6.518], [5.724, 2.92, 5.345], [4.672, 1.621, 12.005], [4.52, 10.2, 10.04], [4.394, 0.063, 11.653], [7.716, 5.118, 11.556], [5.989, 7.023, 12.002], [7.448, 3.324, 8.866], [9.641, 5.106, 11.257], [1.737, 1.59, 7.937], [1.445, 0.141, 10.173], [8.158, 5.497, 5.73], [0.932, 2.723, 5.617], [3.029, 6.828, 5.937], [9.28, 5.087, 9.642], [9.642, 8.313, 11.643], [9.995, 9.21, 8.621], [9.78, 8.526, 10.044], [0.918, 3.238, 11.398], [6.322, 9.556, 6.134], [4.019, 7.942, 6.552], [8.679, 4.283, 8.408], [5.444, 5.743, 9.851], [9.829, 6.718, 11.886], [1.177, 5.092, 6.417], [6.14, 9.698, 7.752], [0.122, 8.522, 5.572], [2.893, 10.163, 12.209], [4.744, 5.787, 8.414], [5.435, 4.437, 5.799], [9.903, 0.354, 8.67], [6.177, 5.493, 11.35], [5.652, 0.36, 5.474], [0.051, 3.935, 6.195], [5.125, 4.378, 12.004], [9.838, 3.474, 7.59], [4.958, 2.99, 9.866], [8.956, 8.503, 7.608], [0.867, 4.89, 11.016], [1.342, 10.63, 11.795], [6.166, 2.351, 8.996], [4.578, 7.365, 7.989], [5.369, 8.294, 5.721], [9.338, 4.465, 5.241], [6.609, 8.501, 11.725], [8.583, 6.984, 5.33], [2.973, 9.179, 6.462], [0.422, 2.533, 9.978], [1.333, 9.26, 6.419], [5.412, 1.902, 7.636], [2.687, 3.257, 11.433], [9.041, 8.372, 5.986], [5.551, 9.607, 12.352], [1.845, 1.586, 6.318], [8.159, 8.72, 12.236], [5.596, 4.886, 7.362], [4.287, 3.099, 11.359], [6.008, 10.025, 9.325], [3.397, 1.702, 5.908], [0.919, 1.584, 12.317], [3.217, 5.222, 8.101], [0.969, 8.95, 7.976], [6.674, 5.241, 5.101], [7.374, 8.047, 24.003], [8.309, 2.205, 16.911], [11.33, 6.308, 24.377], [5.027, 6.338, 20.89], [2.899, 6.329, 18.631], [4.942, 2.89, 20.686], [3.272, 9.805, 24.424], [6.077, 9.796, 24.373], [3.591, 4.549, 22.6], [11.371, 4.56, 22.414], [5.914, 0.573, 18.509], [10.835, 9.786, 20.511], [3.273, 6.299, 24.418], [8.846, 1.05, 22.612], [7.372, 1.048, 24.0], [8.518, 9.801, 24.43], [6.04, 4.616, 20.259], [11.377, 1.051, 22.417], [4.007, 9.887, 16.732], [11.322, 2.812, 24.368], [3.596, 1.05, 22.609], [7.616, 9.238, 20.252], [6.127, 8.041, 22.415], [8.849, 8.054, 22.619], [6.801, 0.527, 20.324], [9.908, 4.502, 18.734], [0.315, 9.354, 12.236], [6.12, 4.546, 22.407], [3.266, 2.804, 24.419], [5.029, 9.718, 20.677], [0.998, 1.243, 20.235], [10.096, 6.423, 20.678], [5.743, 6.343, 17.276], [11.379, 8.066, 22.424], [5.946, 1.605, 15.436], [8.843, 4.556, 22.607], [4.711, 6.298, 22.89], [8.514, 2.801, 24.418], [9.961, 6.304, 22.903], [2.123, 4.553, 23.997], [6.277, 2.708, 17.053], [6.126, 1.043, 22.412], [0.957, 7.119, 18.391], [6.076, 6.292, 24.369], [6.162, 7.912, 20.272], [4.604, 4.899, 18.892], [1.112, 7.915, 20.355], [11.351, 4.562, 20.278], [6.072, 2.799, 24.366], [2.852, 0.92, 19.327], [10.854, 1.701, 18.422], [2.129, 8.054, 24.007], [2.123, 1.053, 24.002], [7.001, 6.233, 19.248], [4.712, 9.8, 22.896], [8.518, 6.297, 24.428], [9.956, 2.805, 22.894], [2.092, 4.466, 18.588], [11.328, 9.812, 24.388], [4.707, 2.8, 22.889], [6.393, 7.361, 15.792], [5.316, 8.123, 18.462], [2.826, 8.427, 19.373], [4.045, 9.906, 18.74], [10.098, 2.858, 20.771], [7.369, 4.548, 23.995], [3.514, 3.047, 19.204], [9.965, 9.804, 22.908], [3.597, 8.052, 22.612], [9.064, 2.668, 18.695], [2.094, 2.952, 20.663], [3.804, 6.403, 16.838], [9.686, 9.835, 17.592], [8.531, 1.071, 19.732], [2.403, 7.185, 10.576], [8.284, 5.566, 14.705], [6.405, 4.591, 16.48], [3.601, 7.889, 14.644], [8.302, 1.607, 13.844], [6.187, 10.011, 16.374], [9.226, 6.465, 18.414], [7.099, 3.362, 19.059], [4.32, 2.546, 17.505], [2.848, 1.746, 15.446], [2.204, 6.149, 20.592]]}, "run_times": ["melt and quench of 2 cells with the learned potential PET-MAD, 64 runs (157 atoms): 2,016 to 4,639 s each on 4 vCPUs (AMD EPYC, Intel Xeon).", "r²SCAN relaxation, 127 runs (157 atoms): 111 to 1,214 s each on 16 vCPUs (AMD EPYC, Intel Xeon).", "HSE06 single point, 4 runs (157 atoms): 427 to 659 s each on 16 vCPUs (AMD EPYC)."]}